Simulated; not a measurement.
{"formula": "KI4", "space_group": "P1", "property": "plasma frequency and Fermi velocity", "method": {"name": "r²SCAN+rVV10", "program": "The DFT code and BoltzTraP2 26.3.1", "known_error": "In our tests on 28 metals, its plasma frequencies missed the measured ones by 13% in the median and were mostly too high, most of all in the magnets Fe and FeSn, at 1.7 and 2.6 times the measured."}, "notes": ["BoltzTraP2 interpolated the bands from 1298 irreducible k-points. The sums over the Fermi surface are at 300 K, without spin–orbit coupling. The plasma frequency is Drude's, unscreened. All electrons are taken to have one mean free path λ, which isn't calculated. Correlations that make electrons heavier are left out."], "caution": "Some of these results are doubtful; see the notes after them.", "structure": {"cell": {"a": 5.065, "b": 6.003, "c": 8.571, "alpha": 76.58, "beta": 73.16, "gamma": 65.24}, "sites": [["K", "1a", 0, 0, 0], ["I", "1a", 0.3958, 0.9229, 0.2938], ["I", "1a", 0.6081, 0.5602, 0.7552], ["I", "1a", 0.6091, 0.0775, 0.7024], ["I", "1a", 0.9263, 0.4387, 0.249]], "relaxed_in": "r²SCAN+rVV10", "starting_structure": "a calculated one from the Alexandria database"}, "values": {"plasma_frequency_eV": 4.38, "rms_fermi_velocity_1e5_m_per_s": 14.6, "resistivity_times_mean_free_path_1e-16_ohm_m2": 37.5, "lowest_plasma_frequency_eV": 0.1, "highest_plasma_frequency_eV": 6.87, "resistivity_times_mean_free_path_along_best_axis_1e-16_ohm_m2": 15.4, "resistivity_times_mean_free_path_along_worst_axis_1e-16_ohm_m2": null}, "ground_state": {"method": "r²SCAN+rVV10", "program": "dft", "energy_above_hull_meV_per_atom": 64, "magnetic_order": "none"}, "notes_on_the_results": {"notes": ["The plasma frequency is 6.87 eV at 7° from the normal to the ac plane, 3.22 at 2° from a and 0.10 normal to the ab plane, with a root mean square of 4.38. On their own k-mesh, these sums have 0.16 states per eV and atom at the Fermi level.", "The resistivity times λ is 15.4 × 10⁻¹⁶ Ω m² at 7° from the normal to the ac plane, 66.5 along a and 68000 normal to the ab plane, with a harmonic mean of 37.5. A product of over 999 isn't given as a value, since it is only rough, and the k-mesh's noise can make it far too low.", "A plasma frequency under 0.2 eV may be mostly the k-mesh's noise.", "The remaining notes are on the crystal's structure and ground state.", "The crystal's structure is within 0.1 Å of space group C2.", "Another structure of this formula, one built by analogy with a form of CsI₄, in space group P2_1/c, lies 55 meV per atom below the crystal.", "In our runs, under 1% of the halogen-rich crystals that began from a measured structure were metals without moments. So the real crystal may distort, split its valences or take moments, and have a gap, though HSE06 seldom opened one in such a metal's own structure."]}, "run_times": {"this_property": ["r²SCAN+rVV10 single point with band energies, 5 runs (5 atoms, 224 k-points): from 10 s (bands at 320 k-points) to 24 s (bands at 501 k-points) on 16 vCPUs, summing to 86 s.", "BoltzTraP2, band interpolation and Boltzmann transport, 3 runs (5 atoms, 2 bands): from 4 s (181 irreducible k-points) to 8 s (1,298 irreducible k-points) on 4 vCPUs, summing to 17 s.", "Together these used 24 vCPU-minutes."]}}